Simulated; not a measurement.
{"formula": "AcFeN2", "space_group": "P3_121", "property": "altermagnetism and spin splitting", "method": {"name": "r²SCAN", "program": "dft", "known_error": "Its classing of a given order agreed with a second analysis for all 137 antiferromagnets in our tests, so it is as sure as the calculated order and structure."}, "notes": ["The values leave out spin–orbit coupling.", "The remaining notes are on the crystal's structure and ground state.", "r²SCAN can choose the wrong magnetic order, or give one to a crystal that really has none."], "caution": "The crystal's structure or ground state is in some doubt; see the notes after the results.", "structure": {"cell": {"a": 5.764, "c": 6.602}, "sites": [["Fe", "3a", 0.4225, 0, "1/3"], ["Ac", "3b", 0.3477, 0, "5/6"], ["N", "6c", 0.1332, 0.699, 0.4602]], "relaxed_in": "r²SCAN", "starting_structure": "a calculated one from the Alexandria database"}, "values": {"is_altermagnet": false, "largest_spin_moment_within_a_sphere_μB": 3.0}, "ground_state": {"method": "r²SCAN", "program": "dft", "energy_above_hull_meV_per_atom": 0, "magnetic_order": "antiferromagnetic"}, "notes_on_the_results": {"notes": ["In the calculated order, spins are opposed in all of the Fe–Fe pairs at 3.71 Å and in all at 4.76 Å. The real crystal's pattern can be another.", "It isn't an altermagnet, since a translation takes one spin's atoms to the other's, which makes the two spins' bands the same at every k-point. None of the orders that were searched is one.", "The remaining notes are on the crystal's structure and ground state.", "Without a U, the gap in r²SCAN of a compound with moments on an open d shell can be several times too narrow."]}}